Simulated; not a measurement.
{"formula": "AlPS4", "space_group": "I-4", "property": "Raman spectrum", "method": {"name": "harmonic modes at Γ, from force constants, Born charges and Raman tensors by perturbation theory in r²SCAN, with Placzek's formula for a powder's areas at 532 nm and 300 K, off resonance", "program": "The DFT code, with our own scripts for the modes, their symmetries and their areas", "known_error": "In our tests on 40 insulators, half of 110 measured Raman lines were met within 1.4%, and nine in ten within 7%; the line of largest area was the one that is measured strongest in 8 of 10 crystals (whose spectra we took from memory), and no efficiency was set against a measured one."}, "notes": ["Strongest means of largest area. Widths aren't calculated, and a narrow line may stand taller.", "Only a few kinds of bond are examined in naming a mode's motion, so it may also stretch others.", "Stability away from Γ wasn't calculated.", "The remaining notes are on the crystal's structure and ground state.", "The gap in r²SCAN is typically 20 to 30% too narrow, by our tests."], "caution": "Some of these results are doubtful; see the notes after them.", "structure": {"cell": {"a": 5.605, "c": 8.714}, "sites": [["Al", "2a", 0, 0, 0], ["P", "2c", 0, 0.5, 0.25], ["S", "8g", 0.221, 0.2802, 0.374]], "relaxed_in": "r²SCAN", "starting_structure": "a calculated one from the Open Quantum Materials Database"}, "values": {"lines_allowed_by_symmetry": 11, "strongest_line_cm-1": 284, "strongest_line_percent_of_area": 31, "strongest_line_efficiency_1e-9_per_cm_per_sr": 590, "total_efficiency_1e-9_per_cm_per_sr": 1900, "lines": [{"frequency_cm-1": 110, "symmetry": "E", "area_percent_of_strongest": 26, "kinetic_energy_and_motion": "S 94%"}, {"frequency_cm-1": 171, "symmetry": "A", "area_percent_of_strongest": 17, "kinetic_energy_and_motion": "S 100%"}, {"frequency_cm-1": 199, "symmetry": "B", "area_percent_of_strongest": 13, "kinetic_energy_and_motion": "S 63%, Al 34%"}, {"frequency_cm-1": 243, "symmetry": "E", "area_percent_of_strongest": 47, "kinetic_energy_and_motion": "S 55%, Al 24%, P 22%"}, {"frequency_cm-1": 279, "symmetry": "B", "area_percent_of_strongest": 16, "kinetic_energy_and_motion": "S 67%, P 22%"}, {"frequency_cm-1": 284, "symmetry": "A", "area_percent_of_strongest": 100, "kinetic_energy_and_motion": "S 100%"}, {"frequency_cm-1": 388, "symmetry": "B", "area_percent_of_strongest": 7, "kinetic_energy_and_motion": "S 62%, Al 38%"}, {"frequency_cm-1": 419, "symmetry": "A", "area_percent_of_strongest": 84, "kinetic_energy_and_motion": "S 100%"}, {"frequency_cm-1": 442, "symmetry": "E", "area_percent_of_strongest": 3, "kinetic_energy_and_motion": "Al 53%, S 46%"}, {"frequency_cm-1": 510, "symmetry": "B", "area_percent_of_strongest": 2, "kinetic_energy_and_motion": "P 58%, S 40%; stretches P–S"}, {"frequency_cm-1": 547, "symmetry": "E", "area_percent_of_strongest": 2, "kinetic_energy_and_motion": "P 60%, S 36%; stretches P–S"}], "optical_modes_by_where_symmetry_allows_them": {"Raman": "3A", "Raman and infrared": "4B + 4E"}, "mean_electronic_permittivity": 4.74}, "ground_state": {"method": "r²SCAN", "program": "dft", "energy_above_hull_meV_per_atom": 15, "magnetic_order": "none"}, "notes_on_the_results": {"notes": ["The line at 419 cm⁻¹ is 84% as strong as the strongest, so a small error could make them change places.", "In the vibration at 284 cm⁻¹, with the largest move of an atom taken as 0.1 Å, the first-order changes of length include +0.02 Å for P–S (2.05 Å long) and +0.08 Å for Al–S (2.27 Å long).", "With a least direct gap of only 3.00 eV in r²SCAN, the Raman strengths are rough, and in our test a gap of 1.2 eV gave ZnO the wrong strongest line. They grow fast as a gap narrows, so any error in the gap shows in them, and a laser of 2.33 eV that is near the real gap, or above it, gives other strengths, by resonance.", "Polar modes are given at their transverse frequencies, with only the Raman area that is scattered within about 15 cm⁻¹ of those. Their longitudinal and oblique waves scatter at other frequencies, up to 580 cm⁻¹, and are left out of the lines, the total and the shares.", "The remaining notes are on the crystal's structure and ground state.", "The crystal lies 15 meV per atom above another structure of this formula, one from the Materials Project in space group P-42c."]}, "run_times": {"this_property": ["r²SCAN DFPT Γ-point phonons, permittivity and Born charges with their ground state (6 atoms, 4×4×4 k-mesh, further k-points of its own for the field's response): 31 s on 4 vCPUs (Intel Xeon).", "r²SCAN DFPT Raman tensors and χ⁽²⁾ with their ground state (6 atoms, 3×3×3 k-mesh, 4×4×4 k-mesh for the density and further k-points of its own for the field's response): 42 s on 16 vCPUs (Intel Xeon).", "Together these used 13 vCPU-minutes."]}}